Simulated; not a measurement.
{"series": "Co on Pb's site in different crystals", "what_changes": "the host, in order of its band gap", "about": "These values are gathered from the members' own records, and the series may have further members that aren't given here. A pair of members is compared in the methods that have both. The methods disagree on it if two put it in opposite orders, each by more than any stated margin, and it's otherwise too close to tell if one is within that margin. Signs are counted likewise. A percentage is null where the mean size is within the margin. Agreement between methods doesn't show that they're right.", "quantities": [{"quantity": "the donor level, at which it stops being positive, in eV below the conduction-band bottom", "methods_and_checks": ["Each member is one guest atom in a supercell at one k-point, corrected for the cell's size, and usually by a larger cell in r²SCAN, which in narrow gaps has four. With VASP its structures were searched for in PBEsol and relaxed in r²SCAN, with rVV10 where that is named. The hybrids HSE06 and DD-RSH-CAM, in our DFT code, start mainly from those and from each other's, and r²SCAN's levels are set against HSE06's band edges, so the three aren't independent. Spin–orbit coupling is left out. Where an element has several sites, members may be on different ones. A value that isn't settled is left out, and the members' own records have further doubts. On 104 measured levels r²SCAN was 14% of the gap off on average, which passed our mark. It missed on 3d metals on a site and in Ge. On 105 measured levels HSE06 was 13% of the gap off on average, which passed our mark. It missed on 3d metals on a site, on interstitials and in Ge. On 98 measured levels DD-RSH-CAM was 16% of the gap off on average, which passed our mark. It missed on 3d metals on a site, on interstitials, in Ge, on single acceptors, on interstitial hydrogen and on 3d metals. The tests of the method as it's run here weren't blind: the calculation, and our rules for which values count, were refined after results on those cases had been seen, though nothing was fitted to them. In earlier blind tests against measurement, all three passed our mark on hydrogen and missed it on single donors, and r²SCAN passed it on 3d metals and missed it on single acceptors. A level in the gap is never negative, so the tally of signs says nothing here."], "members": [{"member": "PbSe (Fm-3m)", "note": "None was found in each method."}, {"member": "PbS (Fm-3m)", "note": "None was found in each method."}, {"member": "PbTiO3 (P4mm)", "r²SCAN": 1.77, "HSE06": 2.18, "DD-RSH-CAM": 3.49}, {"member": "Pb2ZrTiO6 (R3m)", "r²SCAN": 2.14, "HSE06": 2.59, "DD-RSH-CAM": 3.48}, {"member": "PbZrO3 (Pbam)", "note": "It isn't settled in HSE06 and DD-RSH-CAM. The host is probably unstable at 0 K. It has no larger supercell.", "r²SCAN": 2.26}], "agreement": {"margin": 0.05, "all methods": {"on_each_member's_sign": {"agree": 2, "disagree": 0}, "on_each_pair's_order": {"agree": 0, "disagree": 0, "too_close_to_tell": 1}}, "HSE06 against r²SCAN": {"on_each_member's_sign": {"agree": 2, "disagree": 0}, "on_each_pair's_order": {"agree": 1, "disagree": 0}, "mean_difference": 0.43, "mean_absolute_difference_as_percent_of_the_mean_size": 22.0, "mean_absolute_difference_in_changes_between_members_as_percent_of_their_mean_size": 10.8}, "DD-RSH-CAM against r²SCAN": {"on_each_member's_sign": {"agree": 2, "disagree": 0}, "on_each_pair's_order": {"agree": 0, "disagree": 0, "too_close_to_tell": 1}, "mean_difference": 1.53, "mean_absolute_difference_as_percent_of_the_mean_size": 78.3, "mean_absolute_difference_in_changes_between_members_as_percent_of_their_mean_size": 102.7}}}, {"quantity": "the acceptor level, at which it turns negative, in eV above the valence-band top", "methods_and_checks": ["Each member is one guest atom in a supercell at one k-point, corrected for the cell's size, and usually by a larger cell in r²SCAN, which in narrow gaps has four. With VASP its structures were searched for in PBEsol and relaxed in r²SCAN, with rVV10 where that is named. The hybrids HSE06 and DD-RSH-CAM, in our DFT code, start mainly from those and from each other's, and r²SCAN's levels are set against HSE06's band edges, so the three aren't independent. Spin–orbit coupling is left out. Where an element has several sites, members may be on different ones. A value that isn't settled is left out, and the members' own records have further doubts. On 104 measured levels r²SCAN was 14% of the gap off on average, which passed our mark. It missed on 3d metals on a site and in Ge. On 105 measured levels HSE06 was 13% of the gap off on average, which passed our mark. It missed on 3d metals on a site, on interstitials and in Ge. On 98 measured levels DD-RSH-CAM was 16% of the gap off on average, which passed our mark. It missed on 3d metals on a site, on interstitials, in Ge, on single acceptors, on interstitial hydrogen and on 3d metals. The tests of the method as it's run here weren't blind: the calculation, and our rules for which values count, were refined after results on those cases had been seen, though nothing was fitted to them. In earlier blind tests against measurement, all three passed our mark on hydrogen and missed it on single donors, and r²SCAN passed it on 3d metals and missed it on single acceptors. A level in the gap is never negative, so the tally of signs says nothing here."], "members": [{"member": "PbSe (Fm-3m)", "note": "None was found in HSE06 and DD-RSH-CAM.", "r²SCAN+rVV10": 0.66}, {"member": "PbS (Fm-3m)", "note": "None was found in HSE06 and DD-RSH-CAM.", "r²SCAN+rVV10": 0.74}, {"member": "PbTiO3 (P4mm)", "r²SCAN": 2.35, "HSE06": 2.92, "DD-RSH-CAM": 3.03}, {"member": "Pb2ZrTiO6 (R3m)", "r²SCAN": 2.6, "HSE06": 3.07, "DD-RSH-CAM": 3.25}, {"member": "PbZrO3 (Pbam)", "note": "It isn't settled in HSE06 and DD-RSH-CAM. The host is probably unstable at 0 K. It has no larger supercell.", "r²SCAN": 2.37}], "agreement": {"margin": 0.05, "all methods": {"on_each_member's_sign": {"agree": 2, "disagree": 0}, "on_each_pair's_order": {"agree": 1, "disagree": 0}}, "HSE06 against r²SCAN": {"on_each_member's_sign": {"agree": 2, "disagree": 0}, "on_each_pair's_order": {"agree": 1, "disagree": 0}, "mean_difference": 0.52, "mean_absolute_difference_as_percent_of_the_mean_size": 21.0, "mean_absolute_difference_in_changes_between_members_as_percent_of_their_mean_size": 40.0}, "DD-RSH-CAM against r²SCAN": {"on_each_member's_sign": {"agree": 2, "disagree": 0}, "on_each_pair's_order": {"agree": 1, "disagree": 0}, "mean_difference": 0.665, "mean_absolute_difference_as_percent_of_the_mean_size": 26.9, "mean_absolute_difference_in_changes_between_members_as_percent_of_their_mean_size": 12.0}}}, {"quantity": "formation energy from the elements at 0 K, with the Fermi level in mid-gap, in eV", "methods_and_checks": ["The guest comes from its element at 0 K, and any atom that it replaces returns to its own, so no compound limits their chemical potentials. The Fermi level is in the middle of HSE06's gap, and each method has its own lowest charge there. The elements have r²SCAN's structures and magnetic orders in each method, but for weak moments and moves worth under 0.05 eV, and any change that r²SCAN found in a larger supercell is added in each. Unless it's noted otherwise, the r²SCAN and rev-vdW-DF2 values are VASP's, shifted by our DFT code's difference from it on single points in r²SCAN. The HSE06 value comes from the same code and supercells as its levels, with no dispersion forces. The rev-vdW-DF2 value comes from single points in VASP on r²SCAN's structures and spins, at each charge within 0.5 eV of the lowest in r²SCAN. HSE06's and rev-vdW-DF2's formation energies haven't been checked against measurements."], "members": [{"member": "PbSe (Fm-3m)", "note": "HSE06's value rests on elemental Co, and a hybrid is poorly suited to a magnetic metal.", "r²SCAN+rVV10": 1.79, "HSE06": 0.51, "rev-vdW-DF2": 2.29}, {"member": "PbS (Fm-3m)", "note": "HSE06's value rests on elemental Co, and a hybrid is poorly suited to a magnetic metal.", "r²SCAN+rVV10": 1.42, "HSE06": 0.13, "rev-vdW-DF2": 1.99}, {"member": "PbTiO3 (P4mm)", "note": "The charge in mid-gap is 0 in r²SCAN, 0 in HSE06, +1 in rev-vdW-DF2. HSE06's value rests on elemental Co, and a hybrid is poorly suited to a magnetic metal.", "r²SCAN": 1.28, "HSE06": -0.16, "rev-vdW-DF2": 2.07}, {"member": "Pb2ZrTiO6 (R3m)", "note": "The charge in mid-gap is 0 in r²SCAN, 0 in HSE06, +1 in rev-vdW-DF2. HSE06's value rests on elemental Co, and a hybrid is poorly suited to a magnetic metal.", "r²SCAN": 1.4, "HSE06": 0.0, "rev-vdW-DF2": 2.18}, {"member": "PbZrO3 (Pbam)", "note": "The host is probably unstable at 0 K. It has no larger supercell.", "r²SCAN": 1.47, "rev-vdW-DF2": 2.0}], "agreement": {"margin": 0.1, "all methods": {"on_each_member's_sign": {"agree": 3, "disagree": 1, "too_close_to_tell": 1}, "on_each_pair's_order": {"agree": 4, "disagree": 1, "too_close_to_tell": 3}}, "HSE06 against rev-vdW-DF2": {"on_each_member's_sign": {"agree": 2, "disagree": 1, "too_close_to_tell": 1}, "on_each_pair's_order": {"agree": 4, "disagree": 1, "too_close_to_tell": 1}, "mean_difference": -2.01, "mean_absolute_difference_as_percent_of_the_mean_size": 94.4, "mean_absolute_difference_in_changes_between_members_as_percent_of_their_mean_size": 165.3}, "r²SCAN against rev-vdW-DF2": {"on_each_member's_sign": {"agree": 3, "disagree": 0}, "on_each_pair's_order": {"agree": 1, "disagree": 0, "too_close_to_tell": 2}, "mean_difference": -0.7, "mean_absolute_difference_as_percent_of_the_mean_size": 33.6, "mean_absolute_difference_in_changes_between_members_as_percent_of_their_mean_size": 144.4}, "r²SCAN+rVV10 against rev-vdW-DF2": {"on_each_member's_sign": {"agree": 2, "disagree": 0}, "on_each_pair's_order": {"agree": 1, "disagree": 0}, "mean_difference": -0.535, "mean_absolute_difference_as_percent_of_the_mean_size": 25.0, "mean_absolute_difference_in_changes_between_members_as_percent_of_their_mean_size": 23.3}}}]}